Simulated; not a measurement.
{"formula": "Gd3FeGaS7", "space_group": "P6_3", "property": "orbital make-up of the electronic states", "method": {"name": "r²SCAN, with Löwdin's projections of the states", "program": "our DFT code", "known_error": "In our tests on 61 crystals, our DFT code and VASP agreed within 0.05 eV on a centre and 1 point on a share nine times in ten, but another choice of orbitals often changes a share by 10 to 60% of itself, and typically moves a centre by 0.1 eV, or by 0.3 for an early metal's d and 0.7 for a metal's p."}, "notes": ["Our DFT code projects the states on free atoms' orbitals, made orthogonal by Löwdin's method, and our own script averages over energy, so counts and shares are approximate.", "The remaining notes are on the crystal's structure and ground state.", "r²SCAN can choose the wrong magnetic order, or give one to a crystal that really has none."], "caution": "The crystal's structure or ground state is in some doubt; see the notes after the results.", "structure": {"cell": {"a": 9.711, "c": 6.155}, "sites": [["Gd", "6c", 0.1538, 0.3769, 0], ["Fe", "2a", 0, 0, 0.3243], ["Ga", "2b", "1/3", "2/3", 0.4243], ["S", "2b", "1/3", "2/3", 0.7889], ["S", "6c", 0.09, 0.5691, 0.2696], ["S", "6c", 0.1006, 0.2358, 0.5834]], "relaxed_in": "r²SCAN", "starting_structure": "a measured one from the Crystallography Open Database"}, "values": {"filled_shells": null, "shares_of_the_band_edges_percent": null}, "ground_state": {"method": "r²SCAN", "program": "our DFT code", "energy_above_hull_meV_per_atom": 8, "magnetic_order": "ferrimagnetic"}, "notes_on_the_results": {"notes": ["A run for this analysis departs from the ground state's: the energy differs by over 25 meV per atom, a moment differs by 3.36 μB and the gap between the same k-points is 1.75 eV in place of 0.68. So one of the two isn't converged, or they are in different states. For that reason its figures, which follow, don't count as the crystal's values. Filled states per atom, of the shells that this analysis covers, with their centre, and in brackets their mean energies around the 10% and the 90% mark: Gd 5d, 1.8 electrons at −4.05 eV (−12.33 to −1.39); Gd 4f, 7.1 electrons at −4.87 eV (−4.93 to −4.75); Fe 3d, 6.6 electrons at −1.17 eV (−3.38 to −0.17); Ga 4s, 0.9 electrons at −8.08 eV (−13.37 to −4.47); Ga 4p, 1.7 electrons at −6.61 eV (−12.49 to −2.07); S 3p, 4.7 electrons at −2.67 eV (−4.67 to −1.05). Energies are from the valence-band top, and states are counted down to −12 eV, or −17 for Gd 5d, Ga 4s, Ga 4p and S 3p. A shell may have gaps between its marks, and a little weight in a distant band can pull either one far out. The d shell of Gd is wide enough to take in part of its neighbours' states, so its count can be too high.", "A run for this analysis departs from the ground state's: the energy differs by over 25 meV per atom, a moment differs by 3.36 μB and the gap between the same k-points is 1.75 eV in place of 0.68. So one of the two isn't converged, or they are in different states. For that reason its figures, which follow, don't count as the crystal's values. States within 0.3 eV of the valence-band top: 68% Fe 3d, 27% S 3p, 3% Gd 5d and 1% Gd 4f. The highest filled state itself is 76% Fe 3d, 20% S 3p and 2% Gd 5d. States within 0.3 eV of the conduction-band bottom: 55% Fe 3d, 20% Gd 4f, 11% S 3p, 10% Gd 5d and 4% in other orbitals. The lowest empty state itself is 54% Fe 3d, 22% Gd 5d, 10% S 3p, 7% Gd 4f, 1% Ga 4s and 6% in other orbitals. The analysis covers only Gd 5d, Gd 4f, Fe 3d, Ga 4s, Ga 4p and S 3p, so any other shell, such as the s of Gd and Fe, counts among the other orbitals, however large its part. The other spin's edge lies 0.01 eV below the top and 0.01 eV above the bottom. The top and the bottom have the same spin.", "The remaining notes are on the crystal's structure and ground state.", "In its magnetic order, a distortion strains the crystal by up to 0.4% and shifts atoms by up to 0.03 Å, which is averaged out in the structure that is given.", "Without a U, the gap in r²SCAN of a compound with moments on an open d shell can be several times too narrow."]}, "run_times": {"this_property": ["Our DFT code, r²SCAN single point with density of states, 2 runs (24 atoms, 441-point k-mesh for the density of states, spin-polarised): 25 min (80 k-points) and 33 min (175 k-points) on 16 vCPUs (AMD EPYC)."]}}